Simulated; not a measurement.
{"material": "amorphous SiO₂/largely crystalline HfO₂ with an oxide layer of 75% Mo and 25% Gd", "family": "dipole layers between amorphous silica and largely crystalline hafnia", "design": {"dopant": "Mo", "codopant": "Gd", "share": 25}, "added_cations_1e14_per_cm2": {"Gd": 1.81, "Mo": 5.44}, "method": "Learned potentials made this structure. NEP89 quenched the two films, and PET-MAD relaxed them, and then, with every mass set to 25 u, melted the middle of the stack at 5000 K, held it at 3200 K for 4.5 ps, cooled it to 1400 K in 9 ps and then to 100 K, and relaxed it. r²SCAN in VASP at 420 eV (PAW, Γ point, dipole correction) then relaxed it for up to 12 steps, towards 0.12 eV/Å. Atoms tagged 0 stayed where the potentials put them, and those tagged 2 moved as one body. A threshold shift is the vacuum step of a blank, which is the same stack with a layer of HfO₂, less this stack's. The learned potential is poor for open 4f shells, so it melted Y in place of Gd, and only the DFT relaxation tells the two apart. There Gd is trivalent, with its 4f electrons held in the core, so their levels are left out of the gap. Our DFT code has no PAW file of Eu, Gd or Yb with 4f in the core, so VASP calculated these cells. The undoped ones are our DFT code's.", "check_against_measurements": "This method missed its check: for six elements, differences between mean shifts were 0.32 V off, where 0.25 was allowed and predicting no change gives 0.44. That supports a large change's direction, and not its size. The other quantities are unchecked. Measured with Gd alone, in other stacks: about −0.35 V from a cap of unknown dose, though +0.11 V without the gate's silicon overlayer (Caraveo-Frescas et al., Applied Physics Letters, 2012). No measured shift was compared for Mo.", "limits": "There is no silicon channel, gate metal or fixed charge, and the layer was put at the interface by hand. The potentials have no explicit long-range electrostatics. PET-MAD's energies favour large dipoles more than r²SCAN's do, so it probably exaggerates differences between layers. The slab's free faces can set its gap. The melt's height is fixed by an assumed volume for each oxide, which the added thickness mostly repeats.", "note": "This is one small glass. Its step scatters from glass to glass by 0.6 to 1.2 V, depending on the layer, so only the mean of many is a prediction. A state's shares are of its weight inside VASP's PAW spheres, and another division would give other shares.", "zero_of_the_shifts": "The blank only adds HfO₂ to HfO₂, which should shift nothing, yet its vacuum step lies 0.26 ± 0.05 V from that of the stack with no layer, for an unknown cause. So the zero of these shifts is unsure by about that much, and those from the blank were mostly more negative than the measured ones.", "threshold_shift_of_all_cells_V": {"mean": -0.372, "standard_error": 0.076, "cells": 127, "mean_from_the_stack_with_no_layer": -0.111}, "r2SCAN": {"vacuum_step_hafnia_less_silica_eV": -0.39, "slab_gap_eV": 2.766, "highest_filled_state_shares": {"O": 0.94, "Si": 0.0, "Hf": 0.05, "Gd": 0.01, "Mo": 0.0}, "lowest_empty_state_shares": {"O": 0.22, "Si": 0.0, "Hf": 0.06, "Gd": 0.06, "Mo": 0.66}, "threshold_shift_V": -1.104, "largest_force_left_eV_per_angstrom": 0.37, "dopants": {"Gd": {"effective_coordination_number": 5.5, "oxygen_bond_angstrom": 2.261, "share_of_its_oxygens_on_Si": 0.08, "share_of_its_oxygens_on_Hf": 0.42}, "Mo": {"effective_coordination_number": 3.98, "oxygen_bond_angstrom": 1.78, "share_of_its_oxygens_on_Si": 0.0, "share_of_its_oxygens_on_Hf": 0.54}}, "Si_O_Si_bridges": 48, "oxygens_on_one_Si": 0, "O_O_bonds": 0}, "HSE06_on_that_structure": {"slab_gap_eV": 3.783}, "structure_from_the_learned_potentials": {"cell_angstrom": [10.5, 10.5, 31.0], "elements": "O Si Si O O Si Si O O Si O O Si O O O O O Si O O O O O O O O O Si O O Si O O O Si Si O O O Si O O O Si O O Si O O Si Si Si O Si O O O O Si O O Si Si Si O Si Si O O O O Hf Hf O Hf Hf O O O Hf Hf O O O O O O O O O O Hf O O O Hf Hf Hf O O O O O O Hf O Hf O O O O O O O O O Hf Hf Hf O O O Hf O O O Hf O O Hf Hf Hf O O Hf O O Hf O O Hf O Hf O Gd O Mo O O O O Mo Gd O O O O O O Mo O O Mo Mo O O O O Mo O O O", "tags": "10001011111010010011000010101010111011110000100001011100011010100010011012111211221212221212222112122111222112121122222121111112121121222211112211111111111111111111111111111", "positions_angstrom": [[10.269, 0.05, 10.268], [2.773, 7.508, 6.362], [5.548, 6.995, 7.166], [3.584, 1.217, 8.107], [2.52, 1.424, 10.445], [3.217, 6.475, 8.872], [10.323, 5.003, 10.877], [2.825, 2.852, 12.565], [4.317, 10.071, 10.239], [4.52, 9.791, 11.854], [8.234, 2.528, 9.494], [2.497, 7.604, 7.961], [2.365, 1.361, 12.066], [8.548, 8.969, 6.204], [0.393, 4.509, 6.94], [0.839, 8.25, 10.123], [6.854, 7.806, 7.678], [10.115, 5.268, 9.304], [3.896, 1.041, 9.657], [4.311, 8.209, 12.216], [9.142, 8.653, 8.774], [6.147, 5.694, 6.404], [2.276, 0.732, 5.974], [8.913, 0.657, 7.741], [1.328, 4.485, 11.212], [10.33, 0.14, 5.597], [0.826, 1.011, 12.459], [8.212, 4.478, 7.648], [10.17, 0.004, 11.906], [4.796, 1.503, 5.824], [9.16, 4.017, 11.423], [2.027, 4.667, 6.894], [3.028, 6.803, 10.422], [8.674, 0.276, 12.384], [5.106, 2.058, 10.054], [0.05, 9.358, 9.195], [5.285, 3.661, 9.819], [3.38, 0.201, 12.601], [6.012, 10.267, 12.271], [1.803, 7.414, 12.63], [6.69, 4.342, 7.105], [7.545, 0.778, 5.481], [4.416, 7.71, 6.21], [2.776, 3.269, 6.484], [7.271, 0.575, 11.654], [5.593, 3.934, 8.247], [2.401, 5.958, 5.926], [9.656, 5.201, 7.756], [9.346, 6.672, 7.145], [7.187, 2.181, 11.886], [8.824, 0.057, 6.209], [2.87, 4.23, 11.7], [0.523, 7.771, 11.638], [10.139, 6.421, 11.665], [1.202, 10.078, 6.302], [2.55, 5.073, 8.382], [4.798, 6.534, 8.526], [5.099, 4.514, 16.818], [3.901, 4.221, 10.439], [6.364, 1.635, 6.238], [6.574, 4.278, 10.598], [6.475, 1.238, 7.82], [7.824, 3.277, 10.891], [3.366, 1.736, 6.591], [7.773, 1.135, 8.803], [0.888, 9.844, 7.892], [3.273, 6.996, 12.002], [8.456, 7.984, 7.47], [6.737, 3.186, 5.993], [3.44, 5.488, 12.605], [7.384, 0.184, 10.062], [1.851, 8.677, 5.708], [4.803, 2.798, 21.608], [4.566, 2.214, 25.094], [8.493, 1.518, 19.813], [8.492, 2.902, 21.363], [1.305, 8.27, 21.53], [2.815, 1.065, 25.518], [0.102, 6.929, 18.645], [5.684, 5.579, 19.1], [2.813, 10.131, 23.99], [6.318, 10.13, 23.988], [3.022, 7.36, 21.206], [4.566, 3.467, 23.512], [5.154, 8.51, 17.775], [6.318, 8.757, 25.458], [9.816, 8.756, 25.47], [8.077, 8.719, 23.507], [3.715, 3.343, 20.025], [2.814, 6.318, 25.519], [2.676, 9.809, 21.923], [4.566, 0.742, 23.703], [9.813, 4.876, 23.994], [8.065, 5.995, 23.699], [6.317, 1.065, 25.517], [0.092, 4.644, 15.964], [6.605, 7.408, 18.677], [4.565, 7.464, 25.09], [3.519, 1.629, 18.702], [1.058, 8.718, 23.507], [8.068, 3.469, 23.51], [9.74, 9.849, 21.732], [5.643, 4.685, 21.692], [6.406, 9.709, 21.877], [1.065, 0.746, 23.701], [2.812, 4.878, 23.997], [4.564, 5.992, 23.704], [1.716, 3.053, 21.344], [8.019, 4.211, 19.875], [6.317, 3.506, 25.465], [10.34, 2.152, 21.469], [8.068, 0.745, 23.698], [2.622, 7.902, 17.856], [10.045, 7.258, 21.407], [1.065, 3.467, 23.514], [2.812, 8.758, 25.458], [6.316, 6.317, 25.517], [8.068, 2.212, 25.092], [6.316, 4.878, 23.994], [6.678, 0.713, 19.618], [4.567, 8.717, 23.507], [6.596, 1.926, 21.42], [4.604, 0.268, 20.02], [4.484, 9.116, 21.334], [0.557, 8.246, 16.245], [7.484, 9.292, 19.576], [9.721, 4.638, 21.811], [8.067, 7.464, 25.09], [8.813, 10.319, 15.307], [9.811, 3.504, 25.468], [8.226, 8.587, 21.371], [6.692, 4.07, 18.261], [1.062, 7.465, 25.091], [2.761, 4.79, 21.86], [9.812, 6.313, 25.519], [9.816, 10.126, 23.992], [9.816, 1.061, 25.519], [1.063, 5.993, 23.703], [4.227, 5.739, 20.584], [9.999, 9.867, 17.957], [7.483, 5.897, 17.402], [9.519, 5.702, 20.142], [2.816, 3.507, 25.47], [1.065, 2.211, 25.096], [5.725, 2.38, 18.783], [0.708, 6.563, 14.922], [7.768, 8.263, 16.972], [3.837, 9.532, 17.024], [3.021, 1.97, 22.164], [8.328, 3.328, 17.236], [0.216, 1.981, 17.216], [1.033, 9.138, 19.78], [0.945, 8.35, 18.004], [10.49, 0.61, 19.85], [2.802, 3.084, 17.32], [7.94, 6.909, 20.165], [2.397, 10.356, 17.923], [1.767, 1.792, 19.69], [7.36, 4.692, 14.852], [10.386, 8.99, 12.447], [10.091, 3.562, 17.298], [5.327, 7.579, 20.407], [2.592, 5.664, 15.87], [3.388, 4.758, 17.158], [8.467, 9.905, 16.899], [9.128, 6.834, 14.741], [4.562, 0.664, 17.058], [3.116, 5.547, 18.724], [7.291, 0.547, 17.565], [7.551, 6.259, 15.471], [6.218, 7.15, 14.907], [3.476, 9.085, 15.429], [0.051, 4.275, 18.914]]}, "structure_after_r2SCAN": {"cell_angstrom": [10.5, 10.5, 31.0], "elements": "O Si Si O O Si Si O O Si O O Si O O O O O Si O O O O O O O O O Si O O Si O O O Si Si O O O Si O O O Si O O Si O O Si Si Si O Si O O O O Si O O Si Si Si O Si Si O O O O Hf Hf O Hf Hf O O O Hf Hf O O O O O O O O O O Hf O O O Hf Hf Hf O O O O O O Hf O Hf O O O O O O O O O Hf Hf Hf O O O Hf O O O Hf O O Hf Hf Hf O O Hf O O Hf O O Hf O Hf O Gd O Mo O O O O Mo Gd O O O O O O Mo O O Mo Mo O O O O Mo O O O", "tags": "10001011111010010011000010101010111011110000100001011100011010100010011012111211221212221212222112122111222112121122222121111112121121222211112211111111111111111111111111111", "positions_angstrom": [[10.282, 0.059, 10.256], [2.773, 7.508, 6.362], [5.548, 6.995, 7.166], [3.584, 1.217, 8.107], [2.542, 1.466, 10.438], [3.217, 6.475, 8.872], [10.358, 5.027, 10.88], [2.867, 2.878, 12.567], [4.34, 10.086, 10.236], [4.545, 9.819, 11.86], [8.248, 2.53, 9.484], [2.497, 7.604, 7.961], [2.381, 1.4, 12.064], [8.548, 8.969, 6.204], [0.393, 4.509, 6.94], [0.863, 8.256, 10.094], [6.854, 7.806, 7.678], [10.115, 5.268, 9.304], [3.911, 1.054, 9.66], [4.384, 8.224, 12.187], [9.142, 8.653, 8.774], [6.147, 5.694, 6.404], [2.276, 0.732, 5.974], [8.913, 0.657, 7.741], [1.362, 4.514, 11.215], [10.33, 0.14, 5.597], [0.83, 1.086, 12.429], [8.212, 4.478, 7.648], [10.198, 0.047, 11.901], [4.796, 1.503, 5.824], [9.199, 4.033, 11.413], [2.027, 4.667, 6.894], [3.05, 6.81, 10.415], [8.694, 0.248, 12.371], [5.126, 2.07, 10.054], [0.05, 9.358, 9.195], [5.307, 3.672, 9.828], [3.368, 0.207, 12.563], [6.016, 10.329, 12.282], [1.882, 7.496, 12.576], [6.69, 4.342, 7.105], [7.545, 0.778, 5.481], [4.416, 7.71, 6.21], [2.776, 3.269, 6.484], [7.294, 0.592, 11.668], [5.593, 3.934, 8.247], [2.401, 5.958, 5.926], [9.656, 5.201, 7.756], [9.346, 6.672, 7.145], [7.245, 2.199, 11.891], [8.824, 0.057, 6.209], [2.897, 4.258, 11.713], [0.565, 7.8, 11.615], [10.183, 6.458, 11.637], [1.202, 10.078, 6.302], [2.55, 5.073, 8.382], [4.798, 6.534, 8.526], [5.569, 5.138, 16.68], [3.933, 4.246, 10.451], [6.364, 1.635, 6.238], [6.61, 4.284, 10.585], [6.475, 1.238, 7.82], [7.866, 3.294, 10.887], [3.366, 1.736, 6.591], [7.773, 1.135, 8.803], [0.888, 9.844, 7.892], [3.344, 7.02, 11.981], [8.456, 7.984, 7.47], [6.737, 3.186, 5.993], [3.479, 5.523, 12.6], [7.395, 0.201, 10.07], [1.851, 8.677, 5.708], [5.281, 3.496, 21.404], [5.052, 2.894, 24.864], [8.961, 2.229, 19.632], [8.974, 3.595, 21.172], [1.793, 8.964, 21.32], [3.301, 1.746, 25.288], [0.564, 7.496, 18.446], [6.149, 6.272, 18.93], [3.299, 10.812, 23.761], [6.804, 10.81, 23.759], [3.486, 8.046, 20.959], [5.052, 4.147, 23.282], [5.576, 9.216, 17.616], [6.804, 9.438, 25.229], [10.302, 9.436, 25.24], [8.563, 9.399, 23.278], [4.261, 4.082, 19.817], [3.299, 6.998, 25.289], [3.161, 10.479, 21.704], [5.052, 1.423, 23.473], [10.299, 5.557, 23.765], [8.551, 6.675, 23.469], [6.803, 1.745, 25.287], [0.671, 5.129, 15.921], [7.039, 8.111, 18.498], [5.051, 8.145, 24.861], [4.02, 2.344, 18.51], [1.543, 9.399, 23.278], [8.554, 4.149, 23.28], [10.232, 10.527, 21.525], [6.137, 5.378, 21.5], [6.89, 10.416, 21.648], [1.551, 1.426, 23.472], [3.298, 5.558, 23.767], [5.05, 6.672, 23.474], [2.17, 3.763, 21.17], [8.478, 4.933, 19.716], [6.803, 4.187, 25.235], [10.809, 2.84, 21.283], [8.554, 1.426, 23.469], [3.041, 8.621, 17.632], [10.532, 7.955, 21.19], [1.55, 4.148, 23.285], [3.297, 9.438, 25.229], [6.801, 6.997, 25.288], [8.554, 2.893, 24.863], [6.801, 5.559, 23.764], [7.166, 1.404, 19.478], [5.052, 9.397, 23.278], [7.081, 2.637, 21.244], [5.092, 0.971, 19.832], [4.97, 9.806, 21.124], [0.93, 8.886, 16.054], [7.957, 9.986, 19.371], [10.212, 5.321, 21.619], [8.553, 8.145, 24.86], [9.257, 11.082, 15.16], [10.297, 4.185, 25.239], [8.73, 9.287, 21.155], [7.154, 4.762, 18.133], [1.548, 8.146, 24.862], [3.244, 5.479, 21.65], [10.298, 6.993, 25.29], [10.302, 10.807, 23.763], [10.301, 1.742, 25.29], [1.549, 6.674, 23.474], [4.708, 6.422, 20.396], [10.4, 10.425, 17.8], [7.845, 6.576, 17.185], [9.975, 6.404, 19.984], [3.301, 4.188, 25.24], [1.55, 2.892, 24.867], [6.22, 3.05, 18.611], [1.098, 7.097, 14.859], [8.117, 8.96, 16.756], [4.284, 10.274, 16.858], [3.497, 2.68, 21.946], [8.833, 4.081, 17.119], [0.591, 2.484, 17.297], [1.498, 9.774, 19.553], [1.345, 8.967, 17.817], [11.019, 1.328, 19.582], [3.216, 3.765, 17.153], [8.42, 7.622, 19.942], [2.901, 11.132, 17.807], [2.298, 2.552, 19.528], [7.567, 5.248, 14.616], [10.493, 9.043, 12.433], [10.593, 4.13, 17.276], [5.811, 8.261, 20.225], [3.092, 6.336, 15.693], [3.86, 5.425, 16.993], [8.883, 10.575, 16.732], [9.49, 7.255, 14.574], [5.043, 1.39, 16.837], [3.587, 6.248, 18.536], [7.752, 1.251, 17.407], [7.865, 6.797, 15.256], [6.616, 7.791, 14.644], [3.884, 9.813, 15.268], [0.535, 4.888, 18.865]]}, "run_times": ["melt and quench of 2 cells with the learned potential PET-MAD, 64 runs (173 atoms): 2,677 to 6,083 s each on 4 vCPUs (AMD EPYC, Intel Xeon).", "r²SCAN relaxation in VASP, 128 runs (173 atoms): 1,698 to 10,120 s each on 16 vCPUs (AMD EPYC, Intel Xeon).", "HSE06 single point in VASP, 4 runs (173 atoms): 1,449 to 2,208 s each on 16 vCPUs (AMD EPYC, Intel Xeon)."]}